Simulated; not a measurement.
{"subject": "A step of wet etching: the Ge–O bond of Ge(OH)₃–OSiH₃, attacked in water by F⁻, with 3 further water molecules", "context": "The cluster is a free molecule that stands for one site of SiGe's oxide, with no lattice to hold it. The etchant is met in ammonium fluoride and buffered HF. Clusters and etchants are crossed systematically, so this needn't be a workable etch, and one step's rate isn't a film's etch rate.", "cluster_smiles": "[OH][Ge:1]([OH])([OH])[O:2][SiH3]", "etchant_smiles": "[F-:3]", "numbered_atoms": "1 is the centre, 2 leaves it, and 3 or an atom like it attacks. Protons on N, O, S and halogens are free to move, so the names are of the starting forms.", "total_charge": -1, "method": {"search": "A learned potential (OrbMol-v2), with a correction for the solvent that we fitted to DFT, searched at random for the complexes, intermediates and saddles, with protons passing directly or by way of the other molecules. It kept only paths on which the named etchant breaks the named bond, though a water may bind the centre too, and which leave the cluster's other bonds whole. So an attack by another of the molecules, on another bond or on a capping group may be faster. Most of that search ran on a quicker network that we taught to copy the potential, which then refined the lowest. All structures are closed shells, so no path by way of radicals, or of the solid's own electrons and holes, was searched.", "structures_and_vibrations": "B3LYP-D4 in PySCF, in a C-PCM continuum of water with SMD's radii (but at least 2 Å for metals), then converged the lowest candidates, followed each saddle downhill to both its ends by relaxations in short steps, and gave the vibrations, by differences of its forces. Its basis is def2-SVP on H to F, and def2-TZVP on heavier atoms without the main groups' f functions, with diffuse functions on N, chalcogens and halogens. Every structure, vibration and energy here is from DFT or beyond. ", "energies": "Final energies are single points by PySCF, in the def2-TZVPD basis with density fitting, in SMD's continuum of water at 25 °C, with SMD18's radii for Br and I and at least 2 Å for each metal. Elements past Kr have def2's scalar-relativistic core potentials, and there is no other relativity, no spin–orbit coupling and no counterpoise correction. The second continuum is C-PCM, with 1.2 times the van der Waals radii (1.32 Å for H, and at least 2.4 Å for metals) and no surface tensions. The values in a vacuum are on the same structures. There most ions with two or more negative charges don't bind their last electrons, which only the basis holds in. CCSD(T) is a composite estimate of its basis limit in a vacuum, with ωB97M-V's solvation energy added: Hartree–Fock in quadruple zeta, MP2's correlation extrapolated from triple and quadruple zeta (both by PySCF), and Psi4's DLPNO-CCSD(T) less its local MP2 in triple zeta, with its normal cut-offs, but for a tight one on pairs and looser ones on triples. The bases are jun-cc-pV(n+d)Z for H, B to F and Al to Cl, cc-pwCVnZ for the d block, and aug-cc-pwCVnZ less its highest diffuse shell for the heavier p block, with core potentials from Cu on. The d block's outer cores and the heavier p block's d shells are correlated, and other cores are frozen. On 14 small reactions of ours, the local approximation was 0.014 eV (0.6% of their mean size) from canonical CCSD(T) on average, and at most 0.04 eV (3%), and bound every complex a little too weakly.", "charges_and_bond_orders": "Charges, Wiberg's bond orders (both in intrinsic atomic orbitals) and frontier levels are ωB97M-V's in SMD. Atoms are numbered by their lines in that point's own structure, and angles are in degrees.", "free_energies": "A free energy adds to each method's energy the zero-point and thermal terms of a rigid rotor and harmonic oscillator, with Grimme's free-rotor entropy for soft modes, at 1 mol/L. Each state is the lowest arrangement that was found for it, with no symmetry number or entropy of conformers, so values are for one bond. Changes of conformer and of hydrogen bonds, the moves of protons away from an intermediate's centre or within the reactants' and products' complexes, and a metal's uptake of water are all taken to be fast.", "barriers_and_rates": "The barrier is the largest rise in free energy along the path, from the separate reactants, their complex, or any intermediate that is reached before that rise's top. B3LYP-D4, with estimated thermal terms, judges which minima off the path are so reached. But where such a minimum seemed deep enough to raise the barrier, and its way in lay within about 30 kJ/mol of that top, ωB97M-V at 25 °C settles it for all methods. Every method's barrier is along the path that is lowest by ωB97M-V, which needn't be its own lowest. Rates are Eyring's, with no tunnelling or recrossing. The continuum is that of pure water at 25 °C at every temperature, which is a rough stand-in for a hot or concentrated bath, and its own entropy is counted in the energy. Bringing molecules together costs a gas's entropy here, so a barrier from the separate reactants probably grows too fast with temperature, by roughly 15 kJ/mol in 100 K, and these rates give no reliable activation energy."}, "known_errors": "These calculations missed their check against measurements, in every method. On 31 measured rates of molecules in water, ωB97M-V's barriers are 13 kJ/mol (17%) off on average, which is over a hundredfold in rate. It orders 49 of 53 clearly different pairs of molecules' rates rightly, but its differences are about as far off as the measured ones are large. Against 19 etch rates of Si, Ge and their compounds, each taken as one site's barrier, it's 27 kJ/mol (30%) off, and orders only 16 of 21 clear pairs rightly, so it doesn't predict selectivities. Its 22 activation energies are 30 kJ/mol (51%) too low on average. No molecule tested an oxidation, fluoride's attack on Si, or any bond of Si or Ge but Si–O, and nothing tested HfO₂, ZrO₂, a low-k film or any III–V compound but AlN. In our own tests, three new searches in place of the one, with an earlier and less thorough way of following them up, moved 102 barriers by 4 kJ/mol (6%) on average, 13 of them by over 10, and by at most 26. Converging and vibrating the structures again in a triple-zeta basis on every atom moved 21 smaller cases' barriers by 1.2 kJ/mol (1.4%) on average, and by at most 4. The forces leave out the grid's response. Adding it, on a finer grid, moved 34 structures' free energies by 0.3 kJ/mol on average (0.4% of a typical barrier), and by at most 3.", "separate_reactants": {"about": "The zero of every level is the cluster alone at 1 mol/L, and the etchant together with its waters at 1 mol/L, each in the continuum.", "cluster": {"centre": "Ge2", "centre's_charge": 1.8, "centre's_neighbours": [{"atoms": "Ge2–O5", "group": "O(Si), which leaves", "length_ang": 1.762, "bond_order": 0.74, "charge": -0.98, "hydrogen_bonds_accepted": 0}, {"atoms": "Ge2–O1", "group": "OH", "length_ang": 1.772, "bond_order": 0.78, "charge": -0.86, "hydrogen_bonds_accepted": 0, "angle_from_the_leaving_atom": 102}, {"atoms": "Ge2–O3", "group": "OH", "length_ang": 1.771, "bond_order": 0.78, "charge": -0.87, "hydrogen_bonds_accepted": 0, "angle_from_the_leaving_atom": 113}, {"atoms": "Ge2–O4", "group": "OH", "length_ang": 1.771, "bond_order": 0.78, "charge": -0.87, "hydrogen_bonds_accepted": 0, "angle_from_the_leaving_atom": 112}], "highest_filled_eV": -11.138, "lowest_empty_eV": 0.47, "imaginary_modes_counted_as_real_per_cm": ["2i"]}, "etchant_with_its_waters": {"molecules": "F⁻ + 3 H₂O", "highest_filled_eV": -11.043, "imaginary_modes_counted_as_real_per_cm": ["44i"]}}, "mechanism": "associative: the centre takes a new group, and the bond breaks afterwards", "lowest_path_found": [{"point": "the reactants' complex", "molecules": "GeSiH₆O₄ + F⁻ + 3 H₂O", "free_energy_at_25_C_kJ_per_mol": {"ωB97M-V": 13.7, "PBE0-D3(BJ)": 6.6, "r²SCAN-D4": 1.7, "LC-ωPBE-D3(BJ)": 16.9, "CCSD(T)": 16.8, "ωB97M-V in C-PCM": 1.0}, "energy_without_thermal_terms_by_ωB97M-V_kJ_per_mol": -62.2, "centre": "Ge2", "centre's_charge": 1.77, "centre's_neighbours": [{"atoms": "Ge2–O5", "group": "O(Si), which leaves", "length_ang": 1.77, "bond_order": 0.73, "charge": -0.98, "hydrogen_bonds_accepted": 0}, {"atoms": "Ge2–O1", "group": "OH", "length_ang": 1.769, "bond_order": 0.79, "charge": -0.91, "hydrogen_bonds_accepted": 0, "angle_from_the_leaving_atom": 106}, {"atoms": "Ge2–O3", "group": "OH", "length_ang": 1.771, "bond_order": 0.78, "charge": -0.91, "hydrogen_bonds_accepted": 0, "angle_from_the_leaving_atom": 106}, {"atoms": "Ge2–O4", "group": "OH", "length_ang": 1.768, "bond_order": 0.79, "charge": -0.9, "hydrogen_bonds_accepted": 0, "angle_from_the_leaving_atom": 105}], "imaginary_modes_counted_as_real_per_cm": ["6i"]}, {"point": "saddle 1", "what": "Between the two ends of its descents, Ge2–F7 forms.", "unstable_mode_per_cm": "107i", "that_mode_mostly_changes": ["Ge2–F7"], "free_energy_at_25_C_kJ_per_mol": {"ωB97M-V": 17.6, "PBE0-D3(BJ)": 23.3, "r²SCAN-D4": 10.2, "LC-ωPBE-D3(BJ)": 27.9, "CCSD(T)": 25.5, "ωB97M-V in C-PCM": 9.8}, "energy_without_thermal_terms_by_ωB97M-V_kJ_per_mol": -57.3, "centre": "Ge2", "centre's_charge": 1.74, "centre's_neighbours": [{"atoms": "Ge2–O5", "group": "O(Si), which leaves", "length_ang": 1.796, "bond_order": 0.68, "charge": -1.0, "hydrogen_bonds_accepted": 0}, {"atoms": "Ge2–O1", "group": "OH", "length_ang": 1.775, "bond_order": 0.78, "charge": -0.89, "hydrogen_bonds_accepted": 0, "angle_from_the_leaving_atom": 100}, {"atoms": "Ge2–O3", "group": "OH", "length_ang": 1.777, "bond_order": 0.77, "charge": -0.88, "hydrogen_bonds_accepted": 0, "angle_from_the_leaving_atom": 99}, {"atoms": "Ge2–O4", "group": "OH", "length_ang": 1.783, "bond_order": 0.76, "charge": -0.87, "hydrogen_bonds_accepted": 0, "angle_from_the_leaving_atom": 98}, {"atoms": "Ge2–F7", "group": "F", "length_ang": 2.457, "bond_order": 0.15, "charge": -0.65, "hydrogen_bonds_accepted": 3, "angle_from_the_leaving_atom": 173}], "other_imaginary_modes_counted_as_real_per_cm": ["29i"]}, {"point": "intermediate 1", "what": "an adduct", "molecules": "GeSiH₆O₄F⁻ + 3 H₂O", "free_energy_at_25_C_kJ_per_mol": {"ωB97M-V": 4.1, "PBE0-D3(BJ)": 9.9, "r²SCAN-D4": -2.1, "LC-ωPBE-D3(BJ)": 15.3, "CCSD(T)": 16.0, "ωB97M-V in C-PCM": -9.7}, "energy_without_thermal_terms_by_ωB97M-V_kJ_per_mol": -81.2, "centre": "Ge2", "centre's_charge": 1.76, "centre's_neighbours": [{"atoms": "Ge2–O5", "group": "O(Si), which leaves", "length_ang": 1.861, "bond_order": 0.57, "charge": -0.99, "hydrogen_bonds_accepted": 1}, {"atoms": "Ge2–O1", "group": "OH", "length_ang": 1.81, "bond_order": 0.7, "charge": -0.85, "hydrogen_bonds_accepted": 1, "angle_from_the_leaving_atom": 91}, {"atoms": "Ge2–O3", "group": "OH", "length_ang": 1.805, "bond_order": 0.72, "charge": -0.88, "hydrogen_bonds_accepted": 0, "angle_from_the_leaving_atom": 91}, {"atoms": "Ge2–O4", "group": "OH", "length_ang": 1.813, "bond_order": 0.69, "charge": -0.85, "hydrogen_bonds_accepted": 1, "angle_from_the_leaving_atom": 91}, {"atoms": "Ge2–F7", "group": "F", "length_ang": 1.898, "bond_order": 0.46, "charge": -0.66, "hydrogen_bonds_accepted": 0, "angle_from_the_leaving_atom": 179}]}, {"point": "saddle 2", "what": "Between the two ends of its descents, Ge2–O5 breaks.", "unstable_mode_per_cm": "89i", "that_mode_mostly_changes": ["Ge2–O5"], "free_energy_at_25_C_kJ_per_mol": {"ωB97M-V": 54.3, "PBE0-D3(BJ)": 52.3, "r²SCAN-D4": 40.8, "LC-ωPBE-D3(BJ)": 63.3, "CCSD(T)": 59.9, "ωB97M-V in C-PCM": 42.7}, "energy_without_thermal_terms_by_ωB97M-V_kJ_per_mol": -23.8, "centre": "Ge2", "centre's_charge": 1.8, "centre's_neighbours": [{"atoms": "Ge2–O5", "group": "O(Si), which leaves", "length_ang": 2.774, "bond_order": 0.09, "charge": -1.04, "hydrogen_bonds_accepted": 3}, {"atoms": "Ge2–O1", "group": "OH", "length_ang": 1.766, "bond_order": 0.8, "charge": -0.89, "hydrogen_bonds_accepted": 0, "angle_from_the_leaving_atom": 86}, {"atoms": "Ge2–O3", "group": "OH", "length_ang": 1.77, "bond_order": 0.79, "charge": -0.88, "hydrogen_bonds_accepted": 0, "angle_from_the_leaving_atom": 68}, {"atoms": "Ge2–O4", "group": "OH", "length_ang": 1.761, "bond_order": 0.8, "charge": -0.89, "hydrogen_bonds_accepted": 0, "angle_from_the_leaving_atom": 85}, {"atoms": "Ge2–F7", "group": "F", "length_ang": 1.778, "bond_order": 0.59, "charge": -0.6, "hydrogen_bonds_accepted": 0, "angle_from_the_leaving_atom": 166}], "other_imaginary_modes_counted_as_real_per_cm": ["63i"]}, {"point": "the products' complex", "molecules": "GeH₄O₄F⁻ + SiH₄O + 2 H₂O", "free_energy_at_25_C_kJ_per_mol": {"ωB97M-V": 16.7, "PBE0-D3(BJ)": 20.9, "r²SCAN-D4": 7.6, "LC-ωPBE-D3(BJ)": 27.4, "CCSD(T)": 30.7, "ωB97M-V in C-PCM": 6.4}, "energy_without_thermal_terms_by_ωB97M-V_kJ_per_mol": -68.5, "centre": "Ge2", "centre's_charge": 1.76, "centre's_neighbours": [{"atoms": "Ge2–O5", "group": "OH(Si), which leaves", "length_ang": 3.947, "bond_order": 0, "charge": -0.93, "hydrogen_bonds_accepted": 1}, {"atoms": "Ge2–O1", "group": "OH", "length_ang": 1.813, "bond_order": 0.69, "charge": -0.86, "hydrogen_bonds_accepted": 1}, {"atoms": "Ge2–O3", "group": "OH", "length_ang": 1.866, "bond_order": 0.58, "charge": -0.86, "hydrogen_bonds_accepted": 1}, {"atoms": "Ge2–O4", "group": "OH", "length_ang": 1.817, "bond_order": 0.68, "charge": -0.86, "hydrogen_bonds_accepted": 1}, {"atoms": "Ge2–F7", "group": "F", "length_ang": 1.898, "bond_order": 0.46, "charge": -0.66, "hydrogen_bonds_accepted": 0}, {"atoms": "Ge2–O10", "group": "OH", "length_ang": 1.808, "bond_order": 0.72, "charge": -0.89, "hydrogen_bonds_accepted": 0}]}], "barrier": {"at_25_C_kJ_per_mol": {"ωB97M-V": 54.3, "PBE0-D3(BJ)": 52.3, "r²SCAN-D4": 42.9, "LC-ωPBE-D3(BJ)": 63.3, "CCSD(T)": 59.9, "ωB97M-V in C-PCM": 52.5}, "range_over_the_methods_kJ_per_mol": 20.4, "that_range_as_percent_of_ωB97M-V's_barrier": 38, "by_ωB97M-V_it_runs": "from the separate reactants to saddle 2", "its_parts_by_ωB97M-V_kJ_per_mol": {"energy_in_a_vacuum": -121.1, "the_continuum": 97.3, "zero_point_energy": 13.3, "thermal_enthalpy": -6.2, "minus_T_times_entropy": 70.9}, "the_same_rise_by_the_structures'_B3LYP-D4_kJ_per_mol": 55.7}, "rates": [{"celsius": 25, "barrier_by_ωB97M-V_kJ_per_mol": 54.3, "log10_of_the_rate_per_second_with_1_mol_per_L_of_etchant": {"ωB97M-V": 3.3, "PBE0-D3(BJ)": 3.6, "r²SCAN-D4": 5.3, "LC-ωPBE-D3(BJ)": 1.7, "CCSD(T)": 2.3, "ωB97M-V in C-PCM": 3.6}, "log10_of_the_dilute_rate_constant_from_the_separate_reactants_by_ωB97M-V_L_per_mol_s": 3.3}, {"celsius": 80, "barrier_by_ωB97M-V_kJ_per_mol": 66.9, "log10_of_the_rate_per_second_with_1_mol_per_L_of_etchant": {"ωB97M-V": 3.0, "PBE0-D3(BJ)": 3.3, "r²SCAN-D4": 5.0, "LC-ωPBE-D3(BJ)": 1.6, "CCSD(T)": 2.1, "ωB97M-V in C-PCM": 4.7}}], "net_reaction": {"about": "That bond's reaction with the neutral reagent, between separate molecules in the continuum with no explicit water, each at 1 mol/L but for water, which is pure. Against eight measured equilibria, ωB97M-V's net reactions are 28 kJ/mol (109%) too favourable for the four in which HF replaces a borate's OH, and 6 (47%) off on average for the rest. Against the NBS tables (Wagman et al., J. Phys. Chem. Ref. Data 11, Suppl. 2, 1982), ωB97M-V in SMD hydrates a lone HF 14 kJ/mol (43%) too weakly, and a water 4 kJ/mol (16%) too strongly, which by itself makes the side with HF too high.", "smiles": "F + [OH][Ge]([OH])([OH])[O][SiH3] >> O[SiH3] + [OH][Ge]([OH])([OH])[F]", "free_energy_at_25_C_kJ_per_mol": {"ωB97M-V": -21.6, "PBE0-D3(BJ)": -20.3, "r²SCAN-D4": -24.2, "LC-ωPBE-D3(BJ)": -19.8, "CCSD(T)": -17.1, "ωB97M-V in C-PCM": -17.2}, "energy_without_thermal_terms_by_ωB97M-V_kJ_per_mol": -16.5}, "other_saddles_or_held_points": {"about": "These are the structures' own B3LYP-D4 energies, with no thermal terms, above the reactants' complex. None is on the paths above.", "list": [{"between": ["intermediate 1", "an adduct"], "is_a_saddle": true, "energy_kJ_per_mol": 34.7, "changing_bonds_ang": ["Ge–O 2.82"]}, {"between": ["the products' complex", "an adduct"], "is_a_saddle": true, "energy_kJ_per_mol": 57.1, "changing_bonds_ang": ["Ge–O 2.61"]}, {"between": ["an adduct", "an adduct"], "is_a_saddle": true, "energy_kJ_per_mol": 67.4, "changing_bonds_ang": ["O–H 1.28", "O–H 1.15", "O–H 1.03", "O–H 1.56"]}, {"between": ["the products' complex", "an adduct"], "is_a_saddle": true, "energy_kJ_per_mol": 71.1, "changing_bonds_ang": ["Ge–O 2.01", "O–H 1.29", "O–H 1.14", "O–H 1.03", "O–H 1.55"]}]}, "starts_in_the_search": 9361, "series": ["Ge–OSiH₃, with OH or F on the centre, in which what changes is the number of F groups on the centre", "Ge(OH)₃–OSiH₃ with each etchant"], "structures_ang": {"the separate cluster": ["O 1.865 -1.162 -1.121", "Ge 0.266 -0.451 -0.840", "O -0.191 0.815 -1.991", "O -1.086 -1.580 -1.021", "O 0.420 0.152 0.808", "Si -0.483 0.978 1.921", "H 1.944 -1.561 -2.004", "H 0.478 1.516 -2.065", "H -0.996 -2.368 -0.460", "H -0.630 2.396 1.510", "H 0.240 0.899 3.210", "H -1.827 0.366 2.054"], "the reactants' complex": ["O -0.272 -1.809 -0.313", "Ge -0.245 -0.545 0.924", "O -1.254 0.851 0.510", "O 1.393 -0.103 1.419", "O -0.978 -1.268 2.365", "Si -2.431 -1.188 3.141", "F 1.512 1.152 -2.523", "O 1.491 -1.408 -2.291", "O 2.517 1.694 -0.220", "O -0.972 1.613 -2.042", "H 0.402 -1.658 -1.036", "H -1.160 1.125 -0.447", "H 1.806 0.573 0.808", "H -3.550 -1.417 2.193", "H -2.434 -2.245 4.178", "H -2.610 0.138 3.785", "H 1.543 -0.413 -2.405", "H 2.382 -1.682 -2.025", "H 2.228 2.588 0.016", "H 2.135 1.526 -1.132", "H -1.489 1.042 -2.629", "H -0.013 1.433 -2.275"], "saddle 1": ["O -1.114 1.421 -1.020", "Ge -0.175 0.897 0.391", "O 1.403 0.144 0.070", "O -1.085 0.399 1.841", "O 0.385 2.492 0.998", "Si 1.797 3.324 0.905", "F -1.024 -1.337 -0.177", "O -2.736 -0.648 -1.995", "O 1.032 -2.056 -1.627", "O -0.239 -3.084 1.686", "H -1.682 0.722 -1.421", "H 1.362 -0.646 -0.516", "H -1.487 -0.467 1.656", "H 2.856 2.691 1.733", "H 2.285 3.413 -0.496", "H 1.544 4.694 1.416", "H -2.443 -0.973 -2.860", "H -2.157 -1.107 -1.335", "H 1.414 -2.877 -1.280", "H 0.164 -1.961 -1.162", "H 0.428 -2.602 2.197", "H -0.530 -2.441 0.996"], "intermediate 1": ["O -1.599 -0.299 1.110", "Ge -0.031 0.581 1.324", "O -0.028 2.326 1.786", "O 1.531 -0.331 1.194", "O 0.026 1.011 -0.485", "Si -0.244 2.433 -1.255", "F -0.077 0.125 3.167", "O 2.041 -2.450 -0.472", "O 0.326 -1.119 -2.228", "O -2.137 -1.903 -1.114", "H -1.870 -0.685 1.958", "H -0.076 2.410 2.751", "H 1.776 -0.649 2.078", "H 0.833 3.426 -1.003", "H -1.544 3.043 -0.873", "H -0.274 2.144 -2.713", "H 1.619 -3.230 -0.082", "H 1.850 -1.715 0.161", "H 0.953 -1.696 -1.738", "H 0.244 -0.335 -1.636", "H -1.314 -1.731 -1.622", "H -2.006 -1.358 -0.306"], "saddle 2": ["O -1.596 0.212 -1.769", "Ge -0.756 -1.308 -1.449", "O 0.912 -1.448 -2.023", "O -1.138 -2.107 0.073", "O 1.010 0.200 0.067", "Si 1.738 -0.406 1.378", "F -1.537 -2.363 -2.649", "O -1.069 1.676 0.468", "O -2.256 -0.372 1.831", "O 2.008 2.071 -1.554", "H -1.495 0.861 -1.027", "H 1.392 -0.847 -1.405", "H -1.541 -1.483 0.738", "H 2.974 0.354 1.744", "H 2.163 -1.826 1.186", "H 0.859 -0.383 2.586", "H -0.895 2.624 0.553", "H -0.174 1.209 0.377", "H -1.896 0.475 1.475", "H -1.845 -0.470 2.703", "H 1.654 1.369 -0.938", "H 1.489 1.962 -2.364"], "the products' complex": ["O -1.420 1.225 -0.024", "Ge -1.479 -0.081 -1.279", "O 0.328 0.221 -1.635", "O -1.180 -1.804 -0.782", "O 2.201 0.016 0.146", "Si 2.686 1.356 0.977", "F -3.317 -0.327 -0.875", "O 0.704 -2.054 1.262", "O -0.511 0.208 2.486", "O -1.932 0.267 -2.994", "H -2.323 1.394 0.290", "H 0.618 -0.279 -2.412", "H -2.023 -2.219 -0.537", "H 3.037 0.940 2.356", "H 1.612 2.380 1.016", "H 3.889 1.962 0.347", "H -0.092 -0.630 2.196", "H 0.028 -2.049 0.546", "H 1.476 0.114 -0.554", "H -0.788 0.618 1.639", "H 1.376 -1.418 0.933", "H -2.890 0.161 -3.102"]}, "run_times": ["search by a learned potential (OrbMol-v2) plus a model of solvation, 3 runs (10 to 22 atoms): 72 to 1,884 s each on 16 vCPUs (AMD EPYC, Intel Xeon).", "convergence of saddles, with the descents to their ends, by B3LYP-D4 in C-PCM water, in PySCF, 8 runs (22 atoms): 282 to 645 s each on 8 vCPUs (AMD EPYC, Intel Xeon).", "relaxation of the lowest candidates by B3LYP-D4 in C-PCM water, in PySCF, 3 runs (22 atoms): 258 to 399 s each on 8 vCPUs (AMD EPYC, Intel Xeon).", "vibrations by B3LYP-D4 in C-PCM water, in PySCF, 5 runs (22 atoms): 459 to 662 s each on 16 vCPUs (AMD EPYC, Intel Xeon).", "relaxation of the lowest candidates by B3LYP-D4 in C-PCM water, in PySCF, 5 runs (2 to 12 atoms): 12 to 307 s each on 4 vCPUs (AMD EPYC, Intel Xeon).", "vibrations by B3LYP-D4 in C-PCM water, in PySCF, 5 runs (2 to 12 atoms): 7 to 275 s each on 4 vCPUs (AMD EPYC, Intel Xeon).", "search by a learned potential (OrbMol-v2) plus a model of solvation, 3 runs (2 to 8 atoms): 11 to 182 s each on 4 vCPUs (AMD EPYC).", "def2-TZVPD single points in PySCF, in four functionals in SMD water, and in ωB97M-V also in C-PCM and a vacuum, 10 runs (2 to 22 atoms): 11 to 719 s each on 4 vCPUs (AMD EPYC, Intel Xeon)."]}